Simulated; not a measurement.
{"formula": "K3Mn2SnCl9", "space_group": "P-3m1", "property": "refractive index and optical absorption", "method": {"name": "r²SCAN+U+rVV10 by independent particles, moved to HSE06's gap, without excitons, local fields, phonons or spin–orbit coupling", "program": "dft", "known_error": "We have no test on magnets, and in our tests on 54 other crystals with direct gaps over 1.2 eV, it missed the refractive index measured below the gap by 3% on average."}, "notes": ["In a magnet one shift for all transitions is crude, and those within an ion's own shell, which colour many such crystals, are missing.", "Spin–orbit coupling, which is left out, narrows the band gap by an estimated 0.12 eV, and may move the onsets by as much.", "The onsets share the error of HSE06's gap. We have no test on such magnets, and in our tests on 44 magnetic insulators of 3d metals HSE06 missed the measured gap by 0.7 eV on average.", "The remaining notes are on the crystal's structure and ground state.", "In our tests on five chlorides and bromides, the gap in r²SCAN with a U was up to 1.5 eV too narrow.", "With spin–orbit coupling a gap in r²SCAN+U+rVV10 is usually too narrow, so it needn't be nearer the real one than the gap without.", "r²SCAN+U+rVV10 can choose the wrong magnetic order, or give one to a crystal that really has none."], "caution": "The crystal's structure or ground state is in some doubt; see the notes after the results.", "structure": {"cell": {"a": 7.202, "c": 9.226}, "sites": [["K", "1a", 0, 0, 0], ["K", "2d", "1/3", "2/3", 0.2884], ["Mn", "2d", "1/3", "2/3", 0.8428], ["Sn", "1b", 0, 0, 0.5], ["Cl", "3e", 0.5, 0, 0], ["Cl", "6i", 0.1704, 0.8296, 0.6895]], "relaxed_in": "r²SCAN+U+rVV10 (U = 1.7 eV on Mn)", "starting_structure": "a calculated one from the Alexandria database"}, "values": {"refractive_index_at_long_wavelengths": 1.82, "electronic_permittivity": 3.31, "refractive_index_at_589_nm": 1.87, "refractive_index_at_589_nm_by_polarisation": {"across c": 1.86, "along c": 1.89}, "birefringence_at_long_wavelengths": 0.028, "birefringence_at_589_nm": 0.029, "abbe_number": 20, "onset_of_direct_absorption_at_1_per_μm_eV": 4.0, "onset_above_band_gap_eV": 0.13, "onset_of_direct_absorption_at_10_per_μm_eV": 4.11, "direct_absorption_at_589_nm_per_μm": 0, "efficiency_of_an_ideal_solar_cell_0.5_μm_thick_by_direct_absorption_percent": 0.0}, "ground_state": {"method": "r²SCAN+U+rVV10", "program": "dft", "energy_above_hull_meV_per_atom": 63, "magnetic_order": "antiferromagnetic"}, "notes_on_the_results": {"notes": ["Every transition is moved up by 0.64 eV, which makes the least direct gap 4.00 eV, as in HSE06. The band gap in HSE06 is 3.88 eV, and without phonons nothing is absorbed between the two.", "The transition across r²SCAN+U+rVV10's least direct gap, at H, is weak: its Kane energy 2|p|²/m is 0.97 eV, as a mean over polarisations (1.5 across c and 0.00 along c). The first transition at that point whose mean Kane energy is 1 eV or more lies 1.09 eV higher.", "Some polarisation reaches 1 per μm at 4.00 eV, and at 4.10 eV all of them do, a spread of 0.10 eV. By axis, it is first reached at 4.00 eV across c and 4.10 eV along c.", "Up to 11 eV, the mean ε₂, smoothed by 0.1 eV, has 6 peaks, of which the lowest in energy and the most prominent are 1.8 at 4.2 eV, 3.1 at 5.0 eV, 3.1 at 6.3 eV and 4.1 at 9.9 eV.", "The remaining notes are on the crystal's structure and ground state.", "In rougher runs, whose k-points may differ, another magnetic order lies only 2.8 meV per Mn above the one that is given, and has a gap in r²SCAN+U+rVV10 that is about 0.3 eV narrower."]}, "run_times": {"this_property": ["HSE06 single point with band energies (15 atoms, 18 k-points, bands at 3 k-points, spin-polarised): 56 s on 16 vCPUs (Intel Xeon).", "r²SCAN+U+rVV10 single point with independent-particle optics (15 atoms, 100 k-points, 151 bands, k·p interpolation between the k-points, spin-polarised): 86 s on 16 vCPUs (Intel Xeon).", "r²SCAN+U+rVV10 single point with independent-particle optics (15 atoms, 100 k-points, 1 k-point for the optics, 42 empty bands, spin-polarised): 47 s on 16 vCPUs (Intel Xeon).", "Together these used 50 vCPU-minutes."]}}